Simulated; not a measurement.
{"formula": "LiAgGa2Se4", "space_group": "I-4", "property": "elastic stiffness", "method": {"name": "r²SCAN, from the stresses under strains of about 1% with the atoms relaxed, at 0 K", "program": "dft", "known_error": "In our tests of r²SCAN on semiconductors and insulators without moments, the bulk modulus was typically 6% from the measured one (167 crystals), and the shear modulus 4%, mostly too high (57)."}, "notes": ["The constants are the independent ones, in Voigt's notation, with x along a and y in the plane of a and b.", "The first three moduli are a polycrystal's, as Hill's means of Reuss's and Voigt's bounds, and they give the sound speeds and the Debye temperature. The hydrostatic bulk modulus is a single crystal's, in the limit of zero pressure. The minimum conductivity is Cahill's estimate of what vibrations alone would carry in the same solid fully disordered, at high temperature, and isn't the crystal's.", "An elastically stable crystal can still have unstable vibrations.", "The remaining notes are on the crystal's structure and ground state.", "r²SCAN puts Cu's and Ag's filled d levels too high, so such a compound's gap is typically 0.6 to 1.1 eV too narrow, and can close."], "structure": {"cell": {"a": 5.95, "c": 10.901}, "sites": [["Li", "2a", 0, 0, 0], ["Ag", "2c", 0, 0.5, 0.25], ["Ga", "2b", 0, 0, 0.5], ["Ga", "2d", 0, 0.5, 0.75], ["Se", "8g", 0.2237, 0.2567, 0.6212]], "relaxed_in": "r²SCAN", "starting_structure": "a calculated one, made by putting other elements into a structure from the Materials Project or the Crystallography Open Database and relaxing it with the learned potential PET-OMat"}, "values": {"bulk_modulus_GPa": 47.2, "shear_modulus_GPa": 19.0, "young_modulus_GPa": 50.3, "poisson_ratio": 0.32, "elastically_stable": true, "elastic_constants_GPa": {"C11": 65.3, "C12": 35.9, "C13": 40.5, "C33": 60.2, "C44": 26.8, "C66": 24.4, "C16": -0.9}, "density_g_per_cm3": 4.91, "hydrostatic_bulk_modulus_GPa": 47.2, "bulk_modulus_bounds_GPa": [47.2, 47.2], "shear_modulus_bounds_GPa": [17.5, 20.5], "universal_anisotropy_index": 0.85, "bulk_over_shear_modulus": 2.48, "young_moduli_along_x_y_z_GPa": [36.0, 36.0, 27.8], "linear_compressibilities_along_x_y_z_per_TPa": [7.01, 7.01, 7.18], "longitudinal_sound_speed_km_per_s": 3.85, "transverse_sound_speed_km_per_s": 1.97, "mean_sound_speed_km_per_s": 2.21, "debye_temperature_K": 227, "minimum_lattice_thermal_conductivity_W_per_m_K": 0.52}, "ground_state": {"method": "r²SCAN", "program": "dft", "energy_above_hull_meV_per_atom": 0, "magnetic_order": "none"}, "run_times": {"this_property": ["r²SCAN relaxation in a fixed cell for the elastic constants, 4 runs (8 atoms, 5×5×5 k-mesh): from 16 s (4 steps) to 39 s (5 steps) on 16 vCPUs (Intel Xeon), summing to 1.7 min.", "r²SCAN relaxation in a fixed cell for the elastic constants (8 atoms, 5×5×5 k-mesh, 1 step): 14 s on 4 vCPUs (Intel Xeon).", "Together these used 28 vCPU-minutes."]}}